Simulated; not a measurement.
{"material": "amorphous SiO₂/largely crystalline HfO₂ with an oxide layer of 75% Li and 25% Eu", "family": "dipole layers between amorphous silica and largely crystalline hafnia", "design": {"dopant": "Li", "codopant": "Eu", "share": 25}, "added_cations_1e14_per_cm2": {"Eu": 1.81, "Li": 5.44}, "method": "Learned potentials made this structure. NEP89 quenched the two films, and PET-MAD relaxed them, and then, with every mass set to 25 u, melted the middle of the stack at 5000 K, held it at 3200 K for 4.5 ps, cooled it to 1400 K in 9 ps and then to 100 K, and relaxed it. r²SCAN in VASP at 420 eV (PAW, Γ point, dipole correction) then relaxed it for up to 12 steps, towards 0.12 eV/Å. Atoms tagged 0 stayed where the potentials put them, and those tagged 2 moved as one body. A threshold shift is the vacuum step of a blank, which is the same stack with a layer of HfO₂, less this stack's. The learned potential is poor for open 4f shells, so it melted Y in place of Eu, and only the DFT relaxation tells the two apart. There Eu is trivalent, with its 4f electrons held in the core, so their levels are left out of the gap. Our DFT code has no PAW file of Eu, Gd or Yb with 4f in the core, so VASP calculated these cells. The undoped ones are our DFT code's.", "check_against_measurements": "This method missed its check: for six elements, differences between mean shifts were 0.32 V off, where 0.25 was allowed and predicting no change gives 0.44. That supports a large change's direction, and not its size. The other quantities are unchecked. No measured shift was compared for Eu. No measured shift was compared for Li.", "limits": "There is no silicon channel, gate metal or fixed charge, and the layer was put at the interface by hand. The potentials have no explicit long-range electrostatics. PET-MAD's energies favour large dipoles more than r²SCAN's do, so it probably exaggerates differences between layers. The slab's free faces can set its gap. The melt's height is fixed by an assumed volume for each oxide, which the added thickness mostly repeats.", "note": "This is one small glass. Its step scatters from glass to glass by 0.6 to 1.2 V, depending on the layer, so only the mean of many is a prediction. A state's shares are of its weight inside VASP's PAW spheres, and another division would give other shares.", "zero_of_the_shifts": "The blank only adds HfO₂ to HfO₂, which should shift nothing, yet its vacuum step lies 0.26 ± 0.05 V from that of the stack with no layer, for an unknown cause. So the zero of these shifts is unsure by about that much, and those from the blank were mostly more negative than the measured ones.", "threshold_shift_of_all_cells_V": {"mean": -0.708, "standard_error": 0.075, "cells": 128, "mean_from_the_stack_with_no_layer": -0.443}, "r2SCAN": {"vacuum_step_hafnia_less_silica_eV": -0.998, "slab_gap_eV": 3.954, "highest_filled_state_shares": {"O": 0.96, "Si": 0.01, "Hf": 0.01, "Li": 0.01, "Eu": 0.0}, "lowest_empty_state_shares": {"O": 0.14, "Si": 0.0, "Hf": 0.84, "Li": 0.0, "Eu": 0.01}, "threshold_shift_V": 0.231, "largest_force_left_eV_per_angstrom": 0.164, "dopants": {"Eu": {"effective_coordination_number": 5.18, "oxygen_bond_angstrom": 2.284, "share_of_its_oxygens_on_Si": 0.67, "share_of_its_oxygens_on_Hf": 0.67}, "Li": {"effective_coordination_number": 2.91, "oxygen_bond_angstrom": 1.966, "share_of_its_oxygens_on_Si": 0.67, "share_of_its_oxygens_on_Hf": 0.44}}, "Si_O_Si_bridges": 41, "oxygens_on_one_Si": 14, "O_O_bonds": 0}, "structure_from_the_learned_potentials": {"cell_angstrom": [10.5, 10.5, 28.0], "elements": "O Si Si O O Si Si O O Si O O O O O O Si Si O O O O O Si O O O O O Si O O Si Si Si O O O O O Si O Si O O Si O Si O O O O O O Si Si Si O Si O Si O O O O O Si Si Si O O O O O Hf O O O O O Hf O Hf O Hf O O O O Hf O O O O O Hf O Hf Hf O Hf O O Hf Hf O O O O Hf O O Hf O O Hf Hf O Hf Hf O Hf Hf O O O Hf O O O O Hf O Hf O O Hf Hf O O O O O O Li Li Li Eu O O O Li O O Eu O Li Li", "tags": "10001001011011011111001100001111101001110010110010011001110010110010011122221221212122121122222112222121121211221221121211111121211221122211111111111111111111", "positions_angstrom": [[2.12, 8.377, 9.864], [0.858, 0.258, 6.746], [0.683, 7.931, 6.398], [0.767, 7.976, 8.029], [8.243, 7.333, 14.379], [5.648, 7.048, 6.653], [1.409, 3.101, 6.811], [4.085, 1.834, 15.416], [6.904, 7.275, 5.601], [2.778, 0.63, 11.609], [3.974, 10.254, 10.933], [8.52, 2.298, 8.274], [3.297, 4.945, 13.095], [3.388, 1.588, 12.82], [2.857, 6.079, 8.118], [2.153, 4.048, 10.77], [4.755, 8.959, 13.66], [3.367, 4.789, 11.52], [9.607, 5.181, 11.662], [1.482, 10.281, 12.149], [10.346, 3.455, 6.553], [1.143, 9.414, 5.864], [8.276, 1.289, 15.015], [10.417, 9.96, 11.757], [4.306, 6.373, 5.997], [8.108, 4.556, 7.052], [7.948, 8.412, 7.685], [8.141, 2.042, 5.801], [7.554, 9.485, 13.27], [6.258, 3.734, 10.805], [0.624, 3.573, 13.244], [3.248, 9.737, 16.603], [7.674, 6.436, 15.564], [8.178, 8.204, 6.065], [8.462, 8.214, 13.021], [1.36, 10.481, 8.269], [1.685, 6.778, 5.87], [2.173, 1.503, 10.421], [6.277, 9.553, 9.713], [9.402, 0.682, 11.722], [8.206, 0.493, 6.354], [6.148, 6.028, 7.801], [10.003, 3.665, 12.185], [6.993, 0.261, 7.449], [5.239, 8.442, 12.153], [4.98, 8.998, 10.633], [1.627, 2.932, 8.398], [8.802, 3.104, 6.877], [10.271, 9.467, 10.183], [5.395, 8.51, 7.382], [6.852, 3.969, 9.303], [7.012, 4.925, 11.624], [4.513, 7.813, 9.639], [9.749, 0.4, 6.868], [2.838, 5.842, 6.524], [1.429, 2.874, 10.016], [8.255, 5.855, 11.103], [8.058, 7.322, 11.737], [6.639, 9.308, 8.118], [1.596, 1.596, 6.178], [4.615, 1.564, 13.927], [2.412, 4.269, 6.238], [9.992, 8.732, 12.735], [6.596, 2.16, 10.935], [9.667, 7.594, 5.875], [8.064, 9.692, 5.36], [3.063, 7.077, 9.504], [0.899, 9.18, 9.12], [7.376, 5.182, 8.37], [8.264, 6.014, 9.464], [10.406, 2.935, 10.657], [3.076, 6.275, 10.902], [4.773, 6.5, 20.829], [4.443, 8.249, 22.64], [3.295, 10.0, 22.214], [7.252, 4.75, 22.594], [0.905, 3.018, 16.955], [9.696, 8.253, 22.637], [7.295, 10.003, 20.634], [0.987, 6.343, 17.123], [0.631, 1.25, 21.108], [8.855, 1.741, 17.89], [5.888, 4.749, 21.116], [5.935, 2.486, 13.691], [3.298, 2.999, 22.212], [2.0, 4.755, 22.59], [6.941, 5.085, 15.09], [7.301, 6.494, 20.632], [3.43, 8.332, 18.689], [5.084, 1.234, 17.166], [4.771, 3.0, 20.821], [4.769, 10.002, 20.83], [10.022, 6.503, 20.824], [1.998, 1.25, 22.58], [9.696, 4.755, 22.64], [2.129, 10.036, 18.48], [5.395, 8.303, 14.969], [8.551, 6.5, 22.217], [5.886, 1.252, 21.119], [9.694, 1.246, 22.636], [8.549, 3.001, 22.222], [6.177, 4.86, 18.81], [2.045, 3.004, 20.628], [2.112, 2.908, 18.575], [7.636, 3.193, 14.707], [7.301, 3.0, 20.636], [1.011, 1.222, 19.078], [10.021, 3.004, 20.832], [0.584, 10.067, 17.081], [9.984, 1.608, 16.175], [10.015, 10.0, 20.819], [7.254, 8.25, 22.586], [10.241, 4.715, 17.293], [2.045, 9.997, 20.627], [2.05, 6.499, 20.628], [7.488, 2.958, 18.536], [7.57, 6.642, 18.589], [4.44, 1.254, 22.64], [4.864, 8.35, 17.153], [3.298, 6.499, 22.215], [3.389, 4.474, 18.197], [1.776, 9.72, 15.12], [2.49, 6.448, 18.48], [6.564, 6.87, 16.734], [0.927, 4.678, 19.02], [0.801, 0.879, 14.856], [0.636, 4.754, 21.113], [3.136, 8.852, 13.766], [2.002, 8.252, 22.584], [9.238, 3.588, 15.86], [0.95, 8.216, 18.901], [8.549, 9.999, 22.216], [7.252, 1.254, 22.595], [10.356, 8.093, 17.164], [6.06, 8.035, 18.923], [4.442, 4.746, 22.635], [0.635, 8.254, 21.109], [5.884, 8.251, 21.116], [3.824, 6.622, 16.877], [6.09, 1.493, 18.951], [6.33, 2.898, 16.726], [6.052, 10.065, 16.928], [8.677, 8.271, 18.244], [3.411, 1.319, 18.264], [2.259, 3.512, 13.771], [6.871, 1.993, 8.91], [7.376, 9.76, 18.699], [5.127, 4.899, 16.89], [8.578, 3.094, 12.901], [8.7, 4.726, 18.563], [5.258, 0.064, 13.732], [2.712, 6.782, 13.223], [4.689, 4.055, 10.92], [0.534, 8.264, 15.276], [7.497, 1.016, 12.584], [8.987, 6.32, 16.554], [9.243, 1.701, 9.856], [6.843, 9.755, 15.102]]}, "structure_after_r2SCAN": {"cell_angstrom": [10.5, 10.5, 28.0], "elements": "O Si Si O O Si Si O O Si O O O O O O Si Si O O O O O Si O O O O O Si O O Si Si Si O O O O O Si O Si O O Si O Si O O O O O O Si Si Si O Si O Si O O O O O Si Si Si O O O O O Hf O O O O O Hf O Hf O Hf O O O O Hf O O O O O Hf O Hf Hf O Hf O O Hf Hf O O O O Hf O O Hf O O Hf Hf O Hf Hf O Hf Hf O O O Hf O O O O Hf O Hf O O Hf Hf O O O O O O Li Li Li Eu O O O Li O O Eu O Li Li", "tags": "10001001011011011111001100001111101001110010110010011001110010110010011122221221212122121122222112222121121211221221121211111121211221122211111111111111111111", "positions_angstrom": [[2.196, 8.437, 9.796], [0.858, 0.258, 6.746], [0.683, 7.931, 6.398], [0.767, 7.976, 8.029], [8.568, 7.235, 14.341], [5.648, 7.048, 6.653], [1.409, 3.101, 6.811], [4.329, 1.712, 15.425], [6.904, 7.275, 5.601], [2.963, 0.581, 11.55], [4.152, 10.152, 10.966], [8.52, 2.298, 8.274], [3.228, 4.945, 13.154], [3.552, 1.476, 12.827], [2.857, 6.079, 8.118], [2.2, 4.02, 10.812], [4.974, 8.713, 13.563], [3.342, 4.87, 11.572], [9.743, 4.939, 11.558], [1.626, 10.264, 11.989], [10.346, 3.455, 6.553], [1.143, 9.414, 5.864], [8.596, 0.91, 14.861], [10.549, 9.925, 11.747], [4.306, 6.373, 5.997], [8.108, 4.556, 7.052], [7.948, 8.412, 7.685], [8.141, 2.042, 5.801], [7.68, 9.291, 13.133], [6.241, 3.753, 10.803], [0.655, 3.318, 13.236], [3.61, 9.42, 16.397], [8.064, 6.1, 15.343], [8.178, 8.204, 6.065], [8.692, 8.095, 12.959], [1.36, 10.481, 8.269], [1.685, 6.778, 5.87], [2.508, 1.526, 10.347], [6.363, 9.492, 9.722], [9.508, 0.616, 11.688], [8.206, 0.493, 6.354], [6.148, 6.028, 7.801], [10.093, 3.419, 12.105], [6.993, 0.261, 7.449], [5.465, 8.264, 12.057], [5.082, 8.866, 10.605], [1.627, 2.932, 8.398], [8.802, 3.104, 6.877], [10.281, 9.386, 10.197], [5.395, 8.51, 7.382], [6.852, 3.969, 9.303], [7.138, 4.85, 11.614], [4.563, 7.718, 9.607], [9.749, 0.4, 6.868], [2.838, 5.842, 6.524], [1.591, 2.815, 10.01], [8.415, 5.701, 11.06], [8.371, 7.173, 11.692], [6.639, 9.308, 8.118], [1.596, 1.596, 6.178], [4.785, 1.38, 13.92], [2.412, 4.269, 6.238], [10.201, 8.708, 12.761], [6.413, 2.146, 10.837], [9.667, 7.594, 5.875], [8.064, 9.692, 5.36], [3.064, 7.076, 9.491], [0.899, 9.18, 9.12], [7.376, 5.182, 8.37], [8.342, 5.948, 9.434], [10.573, 2.707, 10.618], [2.989, 6.3, 10.89], [5.224, 6.096, 20.548], [4.894, 7.845, 22.359], [3.745, 9.596, 21.933], [7.703, 4.346, 22.313], [1.275, 2.626, 16.699], [10.147, 7.848, 22.356], [7.746, 9.599, 20.353], [1.393, 5.912, 16.866], [1.082, 0.846, 20.826], [9.228, 1.257, 17.724], [6.338, 4.345, 20.834], [6.135, 2.249, 13.658], [3.748, 2.595, 21.93], [2.451, 4.351, 22.309], [7.392, 4.758, 14.781], [7.751, 6.09, 20.351], [3.834, 7.956, 18.452], [5.472, 0.874, 17.018], [5.222, 2.596, 20.54], [5.22, 9.598, 20.548], [10.473, 6.099, 20.543], [2.449, 0.846, 22.299], [10.146, 4.351, 22.359], [2.525, 9.644, 18.231], [5.651, 8.005, 14.818], [9.002, 6.096, 21.936], [6.336, 0.848, 20.838], [10.144, 0.842, 22.354], [9.0, 2.597, 21.941], [6.596, 4.457, 18.52], [2.496, 2.6, 20.347], [2.512, 2.506, 18.305], [7.94, 2.801, 14.598], [7.752, 2.596, 20.355], [1.41, 0.823, 18.789], [10.472, 2.6, 20.551], [0.943, 9.625, 16.833], [10.295, 1.224, 15.99], [10.466, 9.596, 20.538], [7.705, 7.845, 22.305], [10.643, 4.315, 17.062], [2.496, 9.593, 20.346], [2.5, 6.095, 20.346], [7.93, 2.585, 18.277], [7.955, 6.218, 18.327], [4.891, 0.85, 22.359], [5.256, 7.976, 16.942], [3.748, 6.095, 21.934], [3.767, 4.087, 17.948], [2.092, 9.415, 14.977], [2.885, 6.066, 18.222], [6.93, 6.471, 16.498], [1.336, 4.264, 18.76], [1.075, 0.527, 14.644], [1.087, 4.35, 20.832], [3.36, 8.606, 13.613], [2.453, 7.848, 22.303], [9.508, 3.167, 15.786], [1.369, 7.784, 18.62], [9.0, 9.595, 21.935], [7.702, 0.85, 22.314], [10.768, 7.649, 16.898], [6.484, 7.626, 18.674], [4.893, 4.342, 22.354], [1.086, 7.849, 20.828], [6.334, 7.847, 20.834], [4.18, 6.271, 16.634], [6.505, 1.146, 18.713], [6.759, 2.487, 16.5], [6.408, 9.704, 16.755], [9.093, 7.824, 17.959], [3.819, 0.912, 18.122], [2.345, 3.311, 13.656], [6.829, 2.042, 8.879], [7.863, 9.365, 18.417], [5.458, 4.479, 16.552], [8.645, 2.84, 12.706], [9.129, 4.337, 18.351], [5.366, -0.148, 13.722], [2.433, 6.635, 13.783], [4.723, 4.225, 11.0], [1.081, 7.766, 15.032], [7.451, 0.8, 12.273], [9.396, 5.891, 16.285], [9.429, 1.563, 9.693], [7.202, 9.526, 14.971]]}, "run_times": ["melt and quench of 2 cells with the learned potential PET-MAD, 64 runs (158 atoms): 2,385 to 8,023 s each on 4 vCPUs (AMD EPYC, Intel Xeon).", "r²SCAN relaxation in VASP, 128 runs (158 atoms): 841 to 3,343 s each on 16 vCPUs (AMD EPYC, Intel Xeon).", "HSE06 single point in VASP, 4 runs (158 atoms): 1,158 to 1,667 s each on 16 vCPUs (AMD EPYC, Intel Xeon)."]}